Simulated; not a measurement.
{"formula": "Mg2Si", "space_group": "Fm-3m", "property": "Bader charges", "method": {"name": "r²SCAN, with Bader's analysis of the density", "program": "our DFT code", "known_error": "In our tests on over 100 crystals, our DFT code's and VASP's mean charges of an element differed by 0.01 e in the median, and by about 0.3 e at most, in perchlorates, where our DFT code's match a calculation with all the electrons."}, "notes": ["A Bader charge is not an oxidation state: in a salt it's usually smaller, and in an alloy it also counts how the atoms share the space.", "Our own script averages the atoms' charges, and gives any maximum of the density on a bond between two like atoms of a non-metal or metalloid to those atoms."], "caution": "The crystal's structure or ground state is in some doubt; see the notes after the results.", "structure": {"cell": {"a": 6.338}, "sites": [["Mg", "8c", 0.25, 0.25, 0.25], ["Si", "4a", 0, 0, 0]], "relaxed_in": "r²SCAN", "starting_structure": "a measured one from the Crystallography Open Database"}, "values": {"mean_charges_e": {"Mg": 1.56, "Si": -3.11}, "mean_basin_volumes_Å3": {"Mg": 7.1, "Si": 49.4}}, "ground_state": {"method": "r²SCAN", "program": "our DFT code", "energy_above_hull_meV_per_atom": 0, "magnetic_order": "none"}, "notes_on_the_results": {"notes": ["The remaining notes are on the crystal's structure and ground state.", "In r²SCAN, a gap as narrow as this crystal's is often half the real one, or less."]}, "run_times": {"this_property": ["Our DFT code, r²SCAN single point with Bader charges (3 atoms, 9×9×9 k-mesh): 2 s on 4 vCPUs (AMD EPYC)."]}}